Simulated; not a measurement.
{"formula": "Na2Cd(SO4)2", "space_group": "C2/c", "property": "orbital make-up of the electronic states", "method": {"name": "r²SCAN, with Löwdin's projections of the states", "program": "our DFT code", "known_error": "In our tests on 61 crystals, our DFT code and VASP agreed within 0.05 eV on a centre and 1 point on a share nine times in ten, but another choice of orbitals often changes a share by 10 to 60% of itself, and typically moves a centre by 0.1 eV, or by 0.3 for an early metal's d and 0.7 for a metal's p."}, "notes": ["Our DFT code projects the states on free atoms' orbitals, made orthogonal by Löwdin's method, and our own script averages over energy, so counts and shares are approximate.", "A shell's centre is the mean energy of the middle 80% of its filled states, over all its element's atoms, and its marks are the means around their 10% and 90% points. Its count includes its share of the bonds, so a formally empty shell has one too.", "What a shell has below the lowest energy that is counted, as in the 2s bands of N, O and F, is left out, so its count can be short.", "In our tests against measurement (in arXiv:1505.05245 and arXiv:2007.11150), r²SCAN put the d states of Zn and Cd 1.6 to 3.2 eV too high.", "Energies are from the valence-band top, and states are counted down to −12 eV, or −17 for Cd 4d. A shell may have gaps between its marks, so its centre is a mean and needn't be a level. Weight in a distant band can pull a mark far out, and the centre too.", "The shares of the highest filled and the lowest empty state are means over any states that are degenerate with them. Those within 0.3 eV can differ, since a flatter band nearby can outweigh that state.", "The remaining notes are on the crystal's structure and ground state.", "The gap in r²SCAN is typically 20 to 30% too narrow, by our tests."], "caution": "Some of these results are doubtful; see the notes after them.", "structure": {"cell": {"a": 10.005, "b": 8.211, "c": 8.606, "beta": 113.86}, "sites": [["Na", "8f", 0.1379, 0.0551, 0.436], ["Cd", "4e", 0, 0.5657, 0.25], ["S", "8f", 0.1895, 0.2866, 0.1883], ["O", "8f", 0.1157, 0.1283, 0.1336], ["O", "8f", 0.1363, 0.4106, 0.0524], ["O", "8f", 0.1497, 0.2288, 0.7527], ["O", "8f", 0.1587, 0.3461, 0.3348]], "relaxed_in": "r²SCAN", "starting_structure": "a measured one from the Crystallography Open Database"}, "values": {"filled_shells": {"Cd 4d": {"electrons_per_atom": 10.0, "centre_eV": -5.98, "lower_mark_eV": -7.0, "upper_mark_eV": -4.4}, "S 3p": {"electrons_per_atom": 1.2, "centre_eV": -6.02, "lower_mark_eV": -7.0, "upper_mark_eV": -4.0}, "O 2p": {"electrons_per_atom": 5.0, "centre_eV": -2.79, "lower_mark_eV": -6.9, "upper_mark_eV": -0.4}}, "shares_within_0.3_eV_of_the_valence_band_top_percent": {"O 2p": 97, "Cd 4d": 2, "the rest": 1}, "shares_within_0.3_eV_of_the_conduction_band_bottom_percent": {"O 2p": 6, "S 3p": 1, "the rest": 92}, "shares_of_the_highest_filled_state_percent": {"O 2p": 96, "Cd 4d": 3, "the rest": 1}, "shares_of_the_lowest_empty_state_percent": {"O 2p": 4, "S 3p": 1, "the rest": 95}}, "ground_state": {"method": "r²SCAN", "program": "our DFT code", "energy_above_hull_meV_per_atom": 0, "magnetic_order": "none"}, "notes_on_the_results": {"notes": ["The rest of the states lies in shells that aren't named, such as most elements' outer s, or in no orbital, as between the atoms. At the conduction-band bottom it is so large that the named shells are a poor description. Most metals' empty p shells aren't projected on, so their neighbours' counts and shares take in part of that weight."]}, "run_times": {"this_property": ["Our DFT code, r²SCAN single point with density of states (26 atoms, 4×4×4 k-mesh, 567-point k-mesh for the density of states): 37 s on 16 vCPUs (AMD EPYC)."]}}